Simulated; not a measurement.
{"formula": "Cs2KMnF6", "space_group": "I4/mmm", "property": "lattice thermal conductivity", "of": {"temperature_K": 600}, "method": {"name": "the phonons' Boltzmann equation with three-phonon, four-phonon and isotope scattering but none by spins, and wave-like tunnelling between branches, on forces from r²SCAN+U", "program": "The DFT code, phono3py 4.13 and FourPhonon 1.3, with our own scripts for the force constants", "known_error": "In our tests near 300 K, some in PBEsol, crystals that were too anharmonic for this method or had imaginary modes came out at 0.3 to 4 times the measured value."}, "notes": ["The crystal is taken as perfectly ordered, and any mixing of its elements on one kind of site, as in a solid solution, would usually lower the conductivity, and greatly if their masses differ widely.", "The forces are those of the ferromagnetic state that was calculated, at 0 K. Heat that the spins carry is left out, and so is their scattering of phonons. That scattering would lower the lattice's part, above all where the spins are disordered. In our test at 300 K, MnF₂, MnO and MnTe, and NiO and Fe₂O₃ with a U, came out at 0.7 to 1.4 times their measured conductivities, but Cr₂O₃ at 3.4 times.", "Wavevectors q are in the reciprocal axes of the conventional cell.", "The remaining notes are on the crystal's structure and ground state.", "In our tests on five chlorides and bromides, the gap in r²SCAN with a U was up to 1.5 eV too narrow. We have tested no fluoride, whose gap may be several eV too narrow.", "r²SCAN+U can choose the wrong magnetic order, or give one to a crystal that really has none.", "With a U, an order of the d orbitals can distort a crystal far more than it really does."], "caution": "Some of these results are doubtful; see the notes after them.", "values": {"conductivity_W_per_m_K": null}, "structure": {"cell": {"a": 6.293, "c": 9.332}, "sites": [["Cs", "4d", 0, 0.5, 0.25], ["K", "2a", 0, 0, 0], ["Mn", "2b", 0, 0, 0.5], ["F", "4e", 0, 0, 0.2743], ["F", "8h", 0.2893, 0.2893, 0]], "relaxed_in": "r²SCAN+U (U = 1.7 eV on Mn)", "starting_structure": "a calculated one from the Materials Project"}, "ground_state": {"method": "r²SCAN+U", "program": "dft", "energy_above_hull_meV_per_atom": 0, "magnetic_order": "ferromagnetic", "kind_of_order_is_decided_in_this_method": false}, "notes_on_the_results": {"notes": ["The conductivity isn't settled, since in displacements as large as thermal motion's at 600 K the cubic forces are 35.7% of the harmonic ones, and we trust force constants of the lattice at rest only up to 30%. The fitted force constants give no imaginary phonon.", "Its phonons' widths are on average 22.8% of their frequencies, counting none as over 100%, where we trust this perturbation theory only up to 8%. Without four-phonon scattering, whose calculated rates are unsure once they are so high, the mean width would be 7.5%. The solution itself came to 0.58 W/(m K), as a mean over directions. That and the figures below may be far off, and count as no values. In our tests, crystals that were too anharmonic mostly came out at 0.4 to 0.9 times their measured conductivities, but CuI at 4 times. The force constants were fitted to the forces in 82 randomly displaced supercells, with Born charges found by perturbation theory with PBEsol+U, on the crystal as relaxed in that, with a U of 3.9 eV on Mn.", "By direction, the solution came to 0.60 W/(m K) in the plane of a and b, and 0.55 along c.", "The heat capacity is 2.18 MJ/(m³ K). In displacements as large as classical thermal motion's, the cubic forces are 36% of the harmonic ones. The strongest bonds set that figure, which says little of a loosely held atom. Over all the modes, most of which carry little heat, the phonons' widths are on average 22.8% of their frequencies, and would be 7.5% without four-phonon scattering. Four-phonon collisions make 33% of the scattering of those that carry the heat.", "Half of the heat is carried by phonons below 40 cm⁻¹, and nine tenths below 214, in a spectrum that reaches 590 and whose widest gap runs from 403 to 527. Half is carried by free paths of over 3.5 nm, in modes that hold 1.1% of the heat capacity. Half is carried by phonons that are faster than 1.8 km/s, and half by those that live longer than 1.9 ps. These medians follow whichever modes still carry the heat, so more scattering can raise them.", "By frequency, in steps of 50 cm⁻¹ from zero, the shares of the heat are 65, 17, 4, 3, 2 and 4%, with 5% above 300. By branch, counted from the lowest at each wavevector, the first 6 carry 21, 25, 28, 1, 1 and 1%, and the other 24 together 23%.", "These are the 8 modes with the largest shares of the heat on this mesh of 810 wavevectors, each with its number of equivalent wavevectors, its frequency, speed and lifetime, and their joint share: branch 3 at q = (1/9, 0, 1/5), ×8, 34 cm⁻¹, 3.3 km/s, 3.7 ps, 4.9%; branch 3 at q = (1/9, 0, 0), ×4, 22 cm⁻¹, 3.7 km/s, 6.1 ps, 4.9%; branch 3 at q = (1/9, 1/9, 1/5), ×8, 40 cm⁻¹, 3.1 km/s, 3.0 ps, 3.0%; branch 3 at q = (1/9, 1/9, 0), ×4, 33 cm⁻¹, 3.5 km/s, 4.2 ps, 2.7%; branch 2 at q = (1/9, 0, 1/5), ×8, 20 cm⁻¹, 2.1 km/s, 5.0 ps, 2.5%; branch 3 at q = (0, 0, 1/5), ×2, 28 cm⁻¹, 3.6 km/s, 5.0 ps, 2.4%; branch 2 at q = (1/9, 0, 0), ×4, 14 cm⁻¹, 2.2 km/s, 7.1 ps, 2.1%; branch 3 at q = (2/9, 1/9, 1/5), ×16, 51 cm⁻¹, 2.5 km/s, 1.9 ps, 1.9%. The modes nearest Γ also stand for the longer waves that the mesh misses, so their shares, and those of the lowest frequencies, depend on the mesh. The four-phonon rates are sampled at random, so the lifetime and share of a mode that is scattered mostly that way can be far off.", "It would be 43% higher without four-phonon scattering, the same with one isotope of each element, and the same by relaxation times. Tunnelling between modes gives 47% of it, or 0.27 W/(m K), which is left out of the shares of the heat above. Our own correction for the longest sound waves, which phono3py's mesh samples poorly, gives 6% of the conductivity. In grains of 100 nm, whose walls scatter every phonon, it is 0.57 W/(m K), or 98% as much. That includes 0.27 W/(m K) of tunnelling, which was calculated again with the walls' scattering added to the modes' widths. Of the heat in those grains, tunnelling aside, half is carried below 42 cm⁻¹ and nine tenths below 221, and the lowest three branches carry 72%. With tunnelling, the conductivity within such a grain is 0.58 W/(m K) along a, 0.58 along b and 0.54 along c. Tunnelling isn't calculated again for the mean values without four-phonon scattering and with one isotope of each element, but is held at 0.27 W/(m K).", "By the fitted force constants, the lowest optical mode at Γ is 64 cm⁻¹, moving the atoms mostly along c, with 100% of its kinetic energy on Cs; and the lowest mode of the waves that double the cell, at q = (1/2, 0, 1/2), is 52 cm⁻¹, with 85% of its kinetic energy on Cs. A mode can be low because its atoms are heavy, so these shares needn't show which atom is held most loosely.", "At 600 K its phonons are strongly damped. Heat then also shifts their frequencies, which is left out, and can change the value by a third or more.", "A separate calculation of its harmonic spectrum, by frozen waves, found no imaginary mode at its own wavevectors.", "The remaining notes are on the crystal's structure and ground state.", "The crystal's relaxation began in space group Fm-3m with 10 atoms in the primitive cell, and didn't keep that symmetry.", "The magnetic order is undecided, since the lowest states are too close to rank with confidence."]}, "run_times": {"this_property": ["Drawing of randomly displaced supercells: 1 s on 4 vCPUs (Intel Xeon).", "r²SCAN+U single point, 86 runs (spin-polarised): from 14 s (30 atoms, 12 k-points) to 79 s (50 atoms, 16 k-points) on 16 vCPUs, summing to 42 min.", "PBEsol+U single point, 5 runs (10 atoms, spin-polarised): from 4 s (3×3×3 k-mesh, light settings) to 11 s (200 k-points) on 4 vCPUs (Intel Xeon), summing to 34 s.", "PBEsol+U search for the lowest filling of the orbitals, 2 runs (10 atoms, 16 k-points, spin-polarised, light settings): 3 to 4 s each on 4 vCPUs (Intel Xeon).", "PBEsol+U relaxation (10 atoms, 75 k-points, spin-polarised, 5 steps): 11 s on 4 vCPUs (Intel Xeon).", "PBEsol+U single point with band energies, 3 runs (10 atoms, 200 k-points, spin-polarised): from 13 s (bands at 40 k-points) to 18 s (bands at 61 k-points) on 4 vCPUs (Intel Xeon), summing to 44 s.", "PBEsol+U DFPT permittivity and Born charges with their ground state (10 atoms, 75 k-points, further k-points of its own for the field's response, spin-polarised): 15 s on 16 vCPUs (Intel Xeon).", "phono3py and FourPhonon, phonon Boltzmann transport with three-phonon scattering and randomly sampled four-phonon processes, after a fit of force constants to given forces (10 atoms, 810 three-phonon q-points): 1.9 min on 16 vCPUs (Intel Xeon).", "Together these used 12 vCPU-hours."]}}